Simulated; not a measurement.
{"formula": "SmZnSn", "space_group": "P6_3/mmc", "property": "plasma frequency and Fermi velocity", "method": {"name": "r²SCAN", "program": "Our DFT code and BoltzTraP2 26.3.1", "known_error": "In our tests on 28 metals, its plasma frequencies missed the measured ones by 13% in the median and were mostly too high, most of all in the magnets Fe and FeSn, at 1.7 and 2.6 times the measured."}, "notes": ["BoltzTraP2 interpolated the bands from 192 irreducible k-points. The sums over the Fermi surface are at 300 K, without spin–orbit coupling. The plasma frequency is Drude's, unscreened. All electrons are taken to have one mean free path λ, which isn't calculated. Correlations that make electrons heavier are left out.", "The remaining notes are on the crystal's structure and ground state.", "Sm is calculated as trivalent, with its 4f electrons held in the core, so their moment and levels are left out. Its PAW file is pslibrary's, regenerated with an added f projector that was set by agreement with VASP.", "The ground state's values with spin–orbit coupling are our DFT code's without it, plus the changes that VASP finds in r²SCAN, since our DFT code can't add it with our PAW files that hold 4f electrons in the core."], "structure": {"cell": {"a": 4.498, "c": 16.429}, "sites": [["Sm", "2a", 0, 0, 0], ["Sm", "2b", 0, 0, 0.25], ["Zn", "4f", "1/3", "2/3", 0.159], ["Sn", "4f", "1/3", "2/3", 0.6157]], "relaxed_in": "r²SCAN", "starting_structure": "a calculated one from the Materials Project"}, "values": {"plasma_frequency_eV": 2.21, "rms_fermi_velocity_1e5_m_per_s": 5.19, "resistivity_times_mean_free_path_1e-16_ohm_m2": 54.7, "lowest_plasma_frequency_eV": 1.55, "highest_plasma_frequency_eV": 2.48, "resistivity_times_mean_free_path_along_best_axis_1e-16_ohm_m2": 44.7, "resistivity_times_mean_free_path_along_worst_axis_1e-16_ohm_m2": 99.0}, "ground_state": {"method": "r²SCAN", "program": "our DFT code", "energy_above_hull_meV_per_atom": 0, "magnetic_order_without_4f_moments": "none"}, "notes_on_the_results": {"notes": ["The plasma frequency is 2.48 eV in the ab plane and 1.55 along c, with a root mean square of 2.21. On their own k-mesh, these sums have 0.17 states per eV and atom at the Fermi level.", "The resistivity times λ is 44.7 × 10⁻¹⁶ Ω m² in the ab plane and 99.0 along c, with a harmonic mean of 54.7."]}, "run_times": {"this_property": ["Our DFT code, r²SCAN single point with band energies (12 atoms, 243 k-points, bands at 32 k-points): 26 s on 4 vCPUs (AMD EPYC).", "Our DFT code, r²SCAN single point with band energies, 4 runs (12 atoms, 243 k-points): from 11 s (bands at 81 k-points) to 27 s (bands at 320 k-points) on 16 vCPUs (AMD EPYC), summing to 76 s.", "BoltzTraP2, band interpolation and Boltzmann transport, 3 runs (12 atoms): from 4 s (6 bands, 32 irreducible k-points) to 6 s (8 bands, 192 irreducible k-points) on 4 vCPUs (AMD EPYC), summing to 15 s.", "Together these used 23 vCPU-minutes."]}}